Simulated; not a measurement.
{"formula": "Ti2MnPdSb2", "space_group": "R3m", "property": "magnetocrystalline anisotropy and orbital moments", "method": {"name": "r²SCAN with spin–orbit coupling, in the projected form, by second variation, summed by tetrahedra", "program": "dft", "known_error": "On 20 ferromagnetic metals in our tests, given their measured structures and orders, it had the measured easy direction for 16 and the anisotropy constant within a factor of two for 10, but another order can reverse its sign. r²SCAN has no unique form for spins that can tilt. On 60 random magnets with small cells, in the DFT code but with smearing, older PAW data and coarser k-meshes, the spin–orbit part in its multicollinear form, which we trust less, differed from the projected form's by a median of 21%, and had the other sign for 6. In the projected form, second variation came within 10% of self-consistent runs for 56 of the 58 of those that had both."}, "notes": ["The anisotropy is for 0 K, and includes the dipolar energy. We haven't tested the orbital moments against measurements.", "An element's sites are numbered as they come in the structure.", "The remaining notes are on the crystal's structure and ground state.", "r²SCAN can give a metal moments that are too large, or that the real one lacks, and can choose the wrong order."], "caution": "Some of these results are doubtful; see the notes after them.", "values": {"anisotropy_constant_MJ_per_m3": -0.023, "anisotropy_energy_meV_per_magnetic_atom": -0.016, "easy_plane_at_right_angles_to": "c", "direction_is_clear_of_the_k_point_error": false, "orbital_moments_μB": {"spins along c": {"Ti1": -0.015, "Ti2": -0.017, "Mn": 0.026, "Pd": 0.005}, "spins along a": {"Ti1": -0.009, "Ti2": -0.016, "Mn": 0.022, "Pd": 0.001}}}, "structure": {"cell": {"a": 4.338, "c": 21.234}, "sites": [["Ti", "3a", 0, 0, 0], ["Ti", "3a", 0, 0, 0.4941], ["Mn", "3a", 0, 0, 0.1204], ["Pd", "3a", 0, 0, 0.6239], ["Sb", "3a", 0, 0, 0.2428], ["Sb", "3a", 0, 0, 0.7504]], "relaxed_in": "r²SCAN", "starting_structure": "a calculated one, made by putting other elements into a structure from the Materials Project or the Crystallography Open Database and relaxing it with the learned potential PET-OMat"}, "ground_state": {"method": "r²SCAN", "program": "dft", "energy_above_hull_meV_per_atom": 30, "magnetic_order": "antiferromagnetic"}, "notes_on_the_results": {"notes": ["In the calculated order, spins are parallel out to 4.34 Å, and opposed in half of the Mn–Mn pairs at 7.51 Å and in half at 8.67 Å. The real crystal's pattern can be another.", "Spin–orbit coupling is added to the collinear state by second variation. In r²SCAN the spin moments within atomic spheres are Ti1 ±0.57, Ti2 ±1.00, Mn ±2.57 μB. The magnetic atoms are taken to be those of Mn.", "The spins come out lying in the plane at right angles to c. Along c they cost 0.0163 meV per magnetic atom more, so K = −0.0226 MJ/m³, to within about 0.0144 from the k-points and how they are summed. K is too near its error, so which direction is easier isn't settled.", "In meV per magnetic atom, the energy along a less that along c is made of −0.0272 from spin–orbit coupling in second variation with smearing, +0.0184 from removing the smearing and −0.0074 from the dipolar fields between the atoms (without a sample's shape). Half the change in each element's spin–orbit energy is Ti +0.0081, Mn −0.0016, Pd +0.0450, Sb −0.0775. That splits what two elements cause together equally between them, and would add up to the first part if second order were exact. The shares leave out what removing the smearing adds, so they are at best a rough guide to which element causes the anisotropy.", "Orbital moments are means over a site's atoms, projected on orthogonalised (Löwdin) atomic orbitals, in second variation, and positive where parallel to the atom's spin.", "The elements' parts nearly cancel, so second variation may be far off a self-consistent result.", "The dipolar part is summed over the spin density of the run without spin–orbit coupling. It leaves out each atom's field on itself, taking an atom to be all the points that lie nearest to it. With touching spheres as the atoms, it would be −0.0071 meV per magnetic atom, in place of −0.0074.", "In its projected form, r²SCAN sees the spin density only along the direction that is being tested, so a tilt of the spins away from that direction has no exchange field.", "The finest k-mesh has 1,568 points. The directions' energies are summed on it by tetrahedra, which have no smearing but converge more slowly with the k-mesh. The density, the spin and orbital moments and the elements' shares have a Gaussian smearing of 0.1 eV. The PAW data and the cutoff, of 528 eV, are the defaults of the DFT code."]}, "run_times": {"this_property": ["r²SCAN single point (12 atoms, 196 k-points, spin-polarised): 41 s on 4 vCPUs (Intel Xeon).", "NumPy and SciPy, dipolar sum over the spin density: 6 s on 4 vCPUs (Intel Xeon).", "r²SCAN single point with force-theorem magnetic anisotropy, continued from the converged state, 2 runs (12 atoms, 196 k-points, spin-polarised): 1.9 min and 6.6 min (1,568-point k-mesh for the non-self-consistent bands) on 4 vCPUs (Intel Xeon).", "Together these used 37 vCPU-minutes."]}}